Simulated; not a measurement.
{"formula": "CoRh2Al4", "space_group": "P4/mmm", "property": "magnetic ground state among collinear orders", "method": {"name": "r²SCAN", "program": "dft", "known_error": "On metals of V to Ni other than oxides and halides in our tests, it told rightly whether a magnet has a net moment or is an antiferromagnet in 82 of 96, made strong magnets' net moments 14% too large on average, and gave moments to 13 of 22 that have no magnetic order. Its competing phases and elements may have used any of our builds. Put on one zero, their energies agreed within 0.13 meV per atom in nine of ten, but about one magnetic run in fifty ended in another state."}, "notes": ["The moments are spins alone, and a site's is that within a sphere whose radius is about 0.4 of its atom's shortest bond.", "A label such as Rh1 counts that element's sites, in the structure's order.", "r²SCAN puts the magnetic metals Cr, Fe and Co too low in energy beside many of their compounds, so one that has been made can seem unstable, most of all where that element is among its competing phases.", "Plain r²SCAN's moments in the antiferromagnetic metals that we tested were about right where the measured ones are large, but 1 to 2 μB too high where those are about 2 μB or less. Plain r²SCAN also gives moments, small or large, to many metals that have no magnetic order."], "caution": "Some of these results are doubtful; see the notes after them.", "values": {"magnetic_order": "antiferromagnetic", "kind_of_order_is_decided_in_this_method": true, "net_moment_μB_per_formula_unit": 0.0, "site_moments_μB": {"Co": [1.02, -1.02], "Rh1": [0.05, -0.05]}, "list_of_orders": [{"order": "the ground state's order (spins opposed in all of the Co–Co pairs at 4.16 Å and none at 5.74 Å)", "energy_meV_per_magnetic_atom": -25}, {"order": "spins opposed in all of the Co–Co pairs at 4.16 Å and half at 5.74 Å", "energy_meV_per_magnetic_atom": -15.4}, {"order": "spins opposed in all of the Co–Co pairs at 4.16 Å and all at 5.74 Å", "energy_meV_per_magnetic_atom": -11.9}, {"order": "parallel spins", "energy_meV_per_magnetic_atom": 0}]}, "structure": {"cell": {"a": 4.152, "c": 5.759}, "sites": [["Co", "1a", 0, 0, 0], ["Rh", "1b", 0, 0, 0.5], ["Rh", "1c", 0.5, 0.5, 0], ["Al", "4i", 0, 0.5, 0.2517]], "relaxed_in": "r²SCAN", "starting_structure": "a calculated one from the Alexandria database"}, "ground_state": {"method": "r²SCAN", "program": "dft", "energy_above_hull_meV_per_atom": 60}, "notes_on_the_results": {"notes": ["By their coarse meshes of k-points, the list's energies can be several meV off.", "Spins are opposed in all of the Co–Co pairs at 4.15 Å and in none at 5.76 Å. The spins form alternating (110) layers, 2.9 Å apart.", "This is the lowest state found from eight collinear starts. The list's distances and energies, per Co, are from rougher runs with fewer k-points, on the structure relaxed from parallel spins. With the two compared states relaxed and with the full k-points, this state lies 19.1 meV per Co below parallel spins. The list leaves out further states, from +7.1 up."]}}